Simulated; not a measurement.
{"formula": "GeOSe", "space_group": "I2_12_12_1", "property": "electric field gradients and quadrupole couplings", "method": {"name": "r²SCAN", "program": "dft", "known_error": "In our tests on 74 crystals, 83 quadrupole couplings of various elements lay typically 10% from the measured ones, and within 25% four times in five, though small ones can be far off."}, "notes": ["The gradients are for atoms at rest. Vzz is the tensor's principal value of largest size. A coupling is the size of eQVzz/h, for the isotope's tabulated quadrupole moment Q (Stone, IAEA, INDC(NDS)-0833, 2021).", "The remaining notes are on the crystal's structure and ground state.", "The gap in r²SCAN is typically 20 to 30% too narrow, by our tests."], "structure": {"cell": {"a": 4.954, "b": 6.186, "c": 8.717}, "sites": [["Ge", "4c", 0, 0.25, 0.1164], ["O", "4b", 0.25, 0.3751, 0], ["Se", "4a", 0.2657, 0, 0.25]], "relaxed_in": "r²SCAN", "starting_structure": "a calculated one from the Alexandria database"}, "values": {"sites": {"Ge": {"Vzz_1e21_V_per_m2": 3.34, "asymmetry": 0.47, "isotope": "73Ge", "quadrupole_coupling_size_MHz": 15.8, "highest_NQR_line_MHz": 2.59}, "O": {"Vzz_1e21_V_per_m2": 12.4, "asymmetry": 0.47, "Vzz_axis": "at 26° to its shortest bond (to Ge)", "isotope": "17O", "quadrupole_coupling_size_MHz": 7.7, "highest_NQR_line_MHz": 2.22}, "Se": {"Vzz_1e21_V_per_m2": -44.6, "asymmetry": 0.47}}}, "ground_state": {"method": "r²SCAN", "program": "dft", "energy_above_hull_meV_per_atom": 123, "magnetic_order": "none"}, "notes_on_the_results": {"notes": ["By Löwdin's projections, O's p orbital along the axis of Vzz holds 1.46 electrons, and the two across it 1.79 each on average. These counts move charge from anions to cations, so they compare only between sites with like neighbours, and to about 0.03 electron. In our tests such counts followed large changes of a gradient, but not always those of about 10%.", "The remaining notes are on the crystal's structure and ground state.", "Another structure of this formula, one from Alexandria in space group P2_1/c, whose strongest bonds, judged by their lengths, form layers, lies 50 meV per atom below the crystal."]}, "run_times": {"this_property": ["r²SCAN single point with electric field gradients (6 atoms, 288 k-points): 13 s on 4 vCPUs (Intel Xeon).", "r²SCAN single point (6 atoms, 288 k-points): 18 s on 4 vCPUs (Intel Xeon).", "Together these used 2.1 vCPU-minutes."]}}